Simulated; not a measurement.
{"formula": "HgSb2S4", "space_group": "C2/m", "property": "band gap", "method": {"name": "HSE06, without phonons or spin–orbit coupling, but for the values that name the coupling", "program": "dft", "known_error": "In our tests on 150 semiconductors to which it gave 1 to 4 eV, HSE06 missed the measured gap by 0.3 eV on average, and was up to about 1 eV too narrow in ionic ones."}, "notes": ["The change that spin–orbit coupling makes to the gap is from HSE06 made self-consistent with it.", "Coordinates of k are in the reciprocal axes of the conventional cell."], "values": {"band_gap_eV": 1.79, "gap_type": "direct", "valence_top_at": "zone-boundary point k = (1, 0, 0)", "conduction_bottom_at": "zone-boundary point k = (1, 0, 0)", "least_direct_gap_eV": 1.79, "band_gap_with_spin_orbit_eV": 1.76, "least_direct_gap_with_spin_orbit_eV": 1.76}, "structure": {"cell": {"a": 14.534, "b": 3.938, "c": 13.705, "beta": 116.98}, "sites": [["Hg", "2a", 0, 0, 0], ["Hg", "2c", 0, 0, 0.5], ["Sb", "4i", 0.2315, 0, 0.3698], ["Sb", "4i", 0.3462, 0, 0.1307], ["S", "4i", 0.0115, 0, 0.8332], ["S", "4i", 0.1543, 0, 0.6645], ["S", "4i", 0.3071, 0, 0.9354], ["S", "4i", 0.3624, 0, 0.565]], "relaxed_in": "r²SCAN+rVV10", "starting_structure": "a calculated one from the Open Quantum Materials Database"}, "ground_state": {"method": "r²SCAN+rVV10", "program": "dft", "energy_above_hull_meV_per_atom": 2, "band_gap_eV": 1.34, "band_gap_with_spin_orbit_eV": 1.31, "magnetic_order": "none"}, "notes_on_the_results": {"notes": ["The valence bands are as high at the zone-boundary point k = (1, 0, −0.5), to within 0.01 eV."]}, "run_times": {"this_property": ["HSE06 single point with band energies, 2 runs (14 atoms): 35 s (24 k-points, bands at 1 k-point) and 66 s (54 k-points, bands at 6 k-points) on 16 vCPUs (Intel Xeon).", "HSE06+SOC single point with band energies (14 atoms, 24 k-points, bands at 1 k-point): 1.9 min on 32 vCPUs (Intel Xeon).", "Together these used 87 vCPU-minutes."]}}